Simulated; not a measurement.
{"formula": "ZrFe3Ge2", "space_group": "P6_3/mmc", "property": "magnetic moments under pressure", "method": {"name": "r²SCAN, from cells of slightly less and more volume with the shape and atoms relaxed, at 0 K", "program": "dft", "known_error": "In our tests of r²SCAN on three strongly magnetic metals, the net moment's fall with pressure was within 12% of the measured one in two of them, but three times too small in YFe₂, and in 29 crystals whose d ln m/d ln V was 1 or more, another meta-GGA found no magnetic order in half, and typically differed by a factor of two in the rest."}, "notes": ["The remaining notes are on the crystal's structure and ground state.", "r²SCAN puts the magnetic metals Cr, Fe and Co too low in energy beside many of their compounds, so one that has been made can seem unstable, most of all where that element is among its competing phases.", "r²SCAN can give a metal moments that are too large, or that the real one lacks, and can choose the wrong order."], "values": {"log_moment_slope_with_log_volume": 1.1, "hydrostatic_bulk_modulus_GPa": 130}, "structure": {"cell": {"a": 4.002, "c": 12.622}, "sites": [["Zr", "2b", 0, 0, 0.25], ["Fe", "2a", 0, 0, 0], ["Fe", "4f", "1/3", "2/3", 0.0753], ["Ge", "4f", "1/3", "2/3", 0.6214]], "relaxed_in": "r²SCAN", "starting_structure": "a calculated one from the Alexandria database"}, "ground_state": {"method": "r²SCAN", "program": "dft", "energy_above_hull_meV_per_atom": 38, "magnetic_order": "antiferromagnetic"}, "notes_on_the_results": {"notes": ["With 2% less and more volume (steps of 0.02 in ln V), and the shape and atoms relaxed, in the same magnetic order, the pressure changes by +2.70 and −2.50 GPa, which is a bulk modulus of 130 GPa. Each 1% of volume changes a by 0.27% and c by 0.47%.", "The integral of the spin density's size, which is 1.37 μB per atom, changes by −2.32% when squeezed and by +2.10% when stretched, so d ln m/d ln V is 1.10."]}, "run_times": {"this_property": ["r²SCAN relaxation in a fixed cell, 5 runs (12 atoms, 576 k-points, spin-polarised): from 19 s (1 step) to 38 s (4 steps) on 16 vCPUs (AMD EPYC), summing to 2.3 min."]}}